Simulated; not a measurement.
{"series": "Liners between two crystals of B2 RuSi(110)", "what_changes": "the liner, which is one sheet, a film of about 1 nm, or a few such films", "about": "These values are gathered from the members' own records, and the series may have further members that aren't given here. A pair of members is compared in the methods that have both. The methods disagree on it if two put it in opposite orders, each by more than any stated margin, and it's otherwise too close to tell if one is within that margin. Signs are counted likewise. A percentage is null where the mean size is within the margin. Agreement between methods doesn't show that they're right.", "quantities": [{"quantity": "the specific resistance at 300 K, in fΩ m²", "methods_and_checks": ["Landauer transmission at zero bias between perfect leads, by plane-wave DFT, with every method on one structure. The value is 1/G − (1/G₁ + 1/G₂)/2, where G₁ and G₂ are the ballistic conductances of the two leads alone. This method missed its lab check. On sharp joins of 27 pairs of elemental metals, the main method differed from the resistances measured in cold, mostly sputtered multilayers by a factor of 1.8 on average, with 16 too high, and several off by over threefold. A magnet counted by a quarter of the sum of its two spins' resistances. Without the 4 pairs that mix most in those samples the mean factor was 1.6. Where two pairs' measurements differ by over 75%, it ordered them rightly 83% of the time. Through a layer of h-BN it was many orders of magnitude under the one measurement, whose transferred sheet may not have been in clean contact. We found no usable measurement for a conducting liner, a residue or a compound's join."], "members": [{"member": "4 atomic planes of Ru(0001)", "note": "8:15:8 cells of RuSi:Ru:RuSi, with their closest rows 0° apart and strains of up to 1.1%.", "r²SCAN": 7.38, "PBEsol": 6.78, "LAK": 7.63}, {"member": "7 atomic planes of N-terminated TiN(111)", "note": "7:11:7 cells of RuSi:TiN:RuSi, with their closest rows of metal or Si atoms 17° apart and strains of up to 2.6%. Other forms, in r²SCAN: 7.85 (0.01 J/m² higher).", "r²SCAN": 7.94, "PBEsol": 6.84, "LAK": 8.43}, {"member": "7 atomic planes of Ta-terminated rock-salt TaN(111)", "note": "8:11:8 cells of RuSi:TaN:RuSi, with their closest rows of metal or Si atoms 8° apart and strains of up to 3.6%. These values are for the TaN's ideal Ta face. The lowest form that we found with N moved out from beneath such a face (1 N at the lower face, where each plane has 11 sites) is 0.03 J/m² higher in r²SCAN (0.6% of that interface's work). Single points by PBEsol put it lower.", "r²SCAN": 6.53, "PBEsol": 5.94, "LAK": 6.55}], "agreement": {"margin": 0.02, "all methods": {"on_each_member's_sign": {"agree": 3, "disagree": 0}, "on_each_pair's_order": {"agree": 3, "disagree": 0}}, "PBEsol against r²SCAN": {"on_each_member's_sign": {"agree": 3, "disagree": 0}, "on_each_pair's_order": {"agree": 3, "disagree": 0}, "mean_difference": -0.763, "mean_absolute_difference_as_percent_of_the_mean_size": 10.5, "mean_absolute_difference_in_changes_between_members_as_percent_of_their_mean_size": 36.2}, "LAK against r²SCAN": {"on_each_member's_sign": {"agree": 3, "disagree": 0}, "on_each_pair's_order": {"agree": 3, "disagree": 0}, "mean_difference": 0.253, "mean_absolute_difference_as_percent_of_the_mean_size": 3.5, "mean_absolute_difference_in_changes_between_members_as_percent_of_their_mean_size": 33.3}}}, {"quantity": "the work of adhesion (the least, where several interfaces were parted), in J/m²", "methods_and_checks": ["Plane-wave DFT, at 0 K, with the other methods as single points. Works of adhesion missed our lab check, on 12 similar pairs, nearly all with Cu. Clean cells at 0 K differed from the measurements, most of which were made hot, by 99% of their size on average (10 too high)."], "members": [{"member": "4 atomic planes of Ru(0001)", "note": "8:15:8 cells of RuSi:Ru:RuSi, with their closest rows 0° apart and strains of up to 1.1%.", "r²SCAN": 4.02, "PBEsol": 4.39, "RPBE": 3.37}, {"member": "7 atomic planes of N-terminated TiN(111)", "note": "7:11:7 cells of RuSi:TiN:RuSi, with their closest rows of metal or Si atoms 17° apart and strains of up to 2.6%.", "r²SCAN": 1.54, "PBEsol": 1.93, "RPBE": 0.96}, {"member": "7 atomic planes of Ta-terminated rock-salt TaN(111)", "note": "8:11:8 cells of RuSi:TaN:RuSi, with their closest rows of metal or Si atoms 8° apart and strains of up to 3.6%. These values are for the TaN's ideal Ta face. The lowest form that we found with N moved out from beneath such a face (1 N at the lower face, where each plane has 11 sites) is 0.03 J/m² higher in r²SCAN (0.6% of that interface's work). Single points by PBEsol put it lower.", "r²SCAN": 4.14, "PBEsol": 4.42, "RPBE": 3.56}], "agreement": {"margin": 0.05, "all methods": {"on_each_member's_sign": {"agree": 3, "disagree": 0}, "on_each_pair's_order": {"agree": 2, "disagree": 0, "too_close_to_tell": 1}}, "PBEsol against r²SCAN": {"on_each_member's_sign": {"agree": 3, "disagree": 0}, "on_each_pair's_order": {"agree": 2, "disagree": 0, "too_close_to_tell": 1}, "mean_difference": 0.347, "mean_absolute_difference_as_percent_of_the_mean_size": 10.7, "mean_absolute_difference_in_changes_between_members_as_percent_of_their_mean_size": 4.2}, "RPBE against r²SCAN": {"on_each_member's_sign": {"agree": 3, "disagree": 0}, "on_each_pair's_order": {"agree": 3, "disagree": 0}, "mean_difference": -0.603, "mean_absolute_difference_as_percent_of_the_mean_size": 18.7, "mean_absolute_difference_in_changes_between_members_as_percent_of_their_mean_size": 2.7}}}]}